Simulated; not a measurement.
{"formula": "Lu2NiGeO6", "space_group": "R-3", "property": "effective masses", "method": {"name": "r²SCAN+U without spin–orbit coupling or phonons, as the bare bands' conductivity masses, averaged over each edge's carriers at 300 K", "program": "The DFT code and BoltzTraP2 26.3.1"}, "notes": ["A carrier's mass is the harmonic mean over directions.", "The distance to the next band is the least at one k-point, among the states within 0.1 eV of the edge.", "The masses are averaged over magnetic domains.", "r²SCAN puts lutetium's filled 4f level too high, so it may form the valence top here or mix into it, where a real crystal's doesn't.", "The moments are held in their order, which a real crystal may have lost at 300 K. Another order, even of nearly the same energy, can halve or double a heavy mass.", "These masses can depend strongly on the U, and with the same U two codes differed by a quarter in one of our tests. Real carriers in such a crystal may hop as small polarons, which are left out.", "The remaining notes are on the crystal's structure and ground state.", "In our tests on oxides of divalent Mn or Ni, the gap in r²SCAN with a U was mostly too narrow, by up to 1.8 eV.", "r²SCAN+U can choose the wrong magnetic order, or give one to a crystal that really has none."], "caution": "Some of these results are doubtful; see the notes after them.", "values": {"electron_mass_mₑ": 4.0, "electron_masses_by_direction_mₑ": {"in the ab plane": 3.9, "along c": 4.2}, "electron_density_of_states_mass_mₑ": 5.3, "effective_density_of_conduction_states_at_300_K_per_cm3": 3e+20, "distance_to_the_next_conduction_band_of_its_spin_eV": 0.19, "hole_mass_mₑ": 2.3, "hole_masses_by_direction_mₑ": {"in the ab plane": 2.2, "along c": 2.3}, "hole_density_of_states_mass_mₑ": 4.2, "effective_density_of_valence_states_at_300_K_per_cm3": 2.2e+20, "distance_to_the_next_valence_band_of_its_spin_eV": 0.04}, "structure": {"cell": {"a": 5.405, "c": 12.856}, "sites": [["Lu", "6c", 0, 0, 0.2668], ["Ni", "3a", 0, 0, 0], ["Ge", "3b", 0, 0, 0.5], ["O", "18f", 0.0283, 0.4126, 0.2522]], "relaxed_in": "r²SCAN+U (U = 2.4 eV on Ni)", "starting_structure": "a calculated one from the Alexandria database"}, "ground_state": {"method": "r²SCAN+U", "program": "dft", "energy_above_hull_meV_per_atom": 99, "magnetic_order": "antiferromagnetic"}, "notes_on_the_results": {"notes": ["The magnetic cell is twice as large as the crystal's primitive cell. That folds the bands, so the next band can be the same one, brought from another wavevector."], "on_the_method": {"known_error": "We have no test on magnets or on bands as narrow as its electrons', whose masses depend strongly on the functional and the U, and whose real carriers often hop as small polarons."}}, "run_times": {"this_property": ["r²SCAN+U single point with band energies, 5 runs (20 atoms, 216 k-points, spin-polarised): from 28 s (bands at 122 k-points) to 81 s (bands at 305 k-points) on 16 vCPUs, summing to 4.3 min.", "BoltzTraP2, band interpolation and Boltzmann transport (20 atoms, 12 bands, 660 irreducible k-points): 11 s on 4 vCPUs (Intel Xeon).", "Together these used 70 vCPU-minutes."]}}